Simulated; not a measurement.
{"formula": "RbNaN4", "space_group": "I4_1/amd", "property": "orbital make-up of the electronic states", "method": {"name": "r²SCAN, with Löwdin's projections of the states", "program": "our DFT code", "known_error": "In our tests on 61 crystals, our DFT code and VASP agreed within 0.05 eV on a centre and 1 point on a share nine times in ten, but another choice of orbitals often changes a share by 10 to 60% of itself, and typically moves a centre by 0.1 eV, or by 0.3 for an early metal's d and 0.7 for a metal's p."}, "notes": ["Our DFT code projects the states on free atoms' orbitals, made orthogonal by Löwdin's method, and our own script averages over energy, so counts and shares are approximate.", "A shell's centre is the mean energy of the middle 80% of its filled states, over all its element's atoms, and its marks are the means around their 10% and 90% points. Its count includes its share of the bonds, so a formally empty shell has one too.", "What a shell has below the lowest energy that is counted, as in the 2s bands of N, O and F, is left out, so its count can be short.", "Energies are from the Fermi level, and states are counted down to −12 eV, or −17 for Rb 4p. A shell may have gaps between its marks, so its centre is a mean and needn't be a level. Weight in a distant band can pull a mark far out, and the centre too.", "Densities of states are of both spins, and are converged to about 5%, except beside narrow peaks and in dips. Those at the Fermi level are averaged over about 0.1 eV, so beside a steep edge they take in its tail.", "The empty d shell of Rb isn't projected on, though those of Ca, Sr and Ba are. So the other atoms' figures take in part of that weight, and can read up to about a fifth higher than they would beside one of those three.", "The rest of the states lies in shells that aren't named, such as most elements' outer s, or in no orbital, as between the atoms. Most metals' empty p shells aren't projected on, so their neighbours' counts and shares take in part of that weight.", "These states are calculated without spin–orbit coupling, which would split Rb 4p.", "The remaining notes are on the crystal's structure and ground state.", "r²SCAN can give a metal moments that are too large, or that the real one lacks, and can choose the wrong order."], "values": {"filled_shells": {"Rb 4p": {"electrons_per_atom": 6.0, "centre_eV": -13.09, "lower_mark_eV": -13.3, "upper_mark_eV": -12.5}, "N 2p": {"electrons_per_atom": 3.4, "centre_eV": -7.42, "lower_mark_eV": -9.8, "upper_mark_eV": -2.3}}, "states_at_the_fermi_level_per_eV_per_atom": 0.34, "mean_states_per_eV_per_atom_in_ranges_from_the_fermi_level": {"−1.5 to 0 eV": 0.22, "−0.3 to 0 eV": 0.34, "0 to 0.3 eV": 0.5, "0 to 1.5 eV": 0.55}, "shares_at_the_fermi_level_percent": {"N 2p": 91, "the rest": 9}, "states_at_the_fermi_level_per_eV_per_atom_of_its_element": {"N 2p": 0.47}}, "structure": {"origin_choice": 2, "cell": {"a": 5.987, "c": 11.635}, "sites": [["Rb", "4a", 0, 0.75, 0.125], ["Na", "4b", 0, 0.25, 0.375], ["N", "16h", 0, 0.1522, 0.6154]], "relaxed_in": "r²SCAN", "starting_structure": "a calculated one from the Alexandria database"}, "ground_state": {"method": "r²SCAN", "program": "our DFT code", "energy_above_hull_meV_per_atom": 25, "magnetic_order": "ferromagnetic", "kind_of_order_is_decided_in_this_method": false}, "notes_on_the_results": {"notes": ["Within 1.5 eV of the Fermi level the density of states, per eV and atom and averaged over about 0.1 eV, is highest (0.86) at +0.60 eV. It stays above half of that from +0.08 to +0.97 eV. Unaveraged, it is under 0.002, as in a gap or a very light band, from about −6.58 to −1.43 eV."]}, "run_times": {"this_property": ["Our DFT code, r²SCAN single point with density of states (12 atoms, 7×7×7 k-mesh, 13×13×13 k-mesh for the density of states, spin-polarised): 48 s on 16 vCPUs (Intel Xeon)."]}}